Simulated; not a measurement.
{"formula": "Pb6LaO7Cl", "space_group": "C2/m", "property": "infrared spectrum", "method": {"name": "r²SCAN+rVV10, from the harmonic vibrations at Γ and the Born charges, with the response to a field in r²SCAN", "program": "dft", "known_error": "In our tests of r²SCAN on 200 measured infrared and Raman lines of 41 crystals, half of the frequencies were within 1.6% and nine in ten within 7%, soft ones worst, but no intensity was compared with a measurement."}, "notes": ["By symmetry, the optical modes are 24Ag + 18Bg, seen in Raman spectra alone; and 19Au + 26Bu, seen in infrared spectra alone.", "Only a few kinds of bond are examined in naming a mode's motion, so it may also stretch others.", "The lines are at their harmonic, transverse frequencies. Stability away from Γ wasn't calculated. Intensities are areas, averaged over directions and for a mole of the formula as it's written. A relative one has the largest as 100, and is null where symmetry forbids the line. Brackets give the direction of the field that is absorbed. Only the main shares of the kinetic energy are given.", "The values leave out spin–orbit coupling.", "The remaining notes are on the crystal's structure and ground state.", "The gap in r²SCAN+rVV10 is typically 20 to 30% too narrow, by our tests."], "caution": "Some of these results are doubtful; see the notes after them.", "values": {"infrared_active_lines": 45, "strongest_line_cm-1": 239, "its_intensity_km_per_mol": 2106, "total_intensity_km_per_mol": 11740, "highest_polar_longitudinal_frequency_cm-1": 564, "lines": [{"frequency_cm-1": 18, "symmetry": "Ag", "relative_intensity": null, "raman_active": true, "kinetic_energy": "Pb 95%"}, {"frequency_cm-1": 43, "symmetry": "Bg", "relative_intensity": null, "raman_active": true, "kinetic_energy": "Pb 94%"}, {"frequency_cm-1": 44, "symmetry": "Au (∥ b)", "relative_intensity": 0, "raman_active": false, "kinetic_energy": "Pb 90%"}, {"frequency_cm-1": 46, "symmetry": "Bu (⊥ b)", "relative_intensity": 4, "raman_active": false, "kinetic_energy": "Pb 85%"}, {"frequency_cm-1": 46, "symmetry": "Bg", "relative_intensity": null, "raman_active": true, "kinetic_energy": "Pb 95%"}, {"frequency_cm-1": 48, "symmetry": "Ag", "relative_intensity": null, "raman_active": true, "kinetic_energy": "Pb 98%"}, {"frequency_cm-1": 54, "symmetry": "Au (∥ b)", "relative_intensity": 0, "raman_active": false, "kinetic_energy": "Pb 72%, La 22%"}, {"frequency_cm-1": 58, "symmetry": "Bg", "relative_intensity": null, "raman_active": true, "kinetic_energy": "Pb 95%"}, {"frequency_cm-1": 58, "symmetry": "Bu (⊥ b)", "relative_intensity": 0, "raman_active": false, "kinetic_energy": "Pb 88%"}, {"frequency_cm-1": 62, "symmetry": "Bg", "relative_intensity": null, "raman_active": true, "kinetic_energy": "Pb 90%"}, {"frequency_cm-1": 64, "symmetry": "Bu (⊥ b)", "relative_intensity": 0, "raman_active": false, "kinetic_energy": "Pb 76%, La 18%"}, {"frequency_cm-1": 67, "symmetry": "Au (∥ b)", "relative_intensity": 1, "raman_active": false, "kinetic_energy": "Pb 90%"}, {"frequency_cm-1": 68, "symmetry": "Ag", "relative_intensity": null, "raman_active": true, "kinetic_energy": "Pb 91%"}, {"frequency_cm-1": 69, "symmetry": "Bu (⊥ b)", "relative_intensity": 0, "raman_active": false, "kinetic_energy": "Pb 62%, Cl 17%, La 15%"}, {"frequency_cm-1": 71, "symmetry": "Ag", "relative_intensity": null, "raman_active": true, "kinetic_energy": "Pb 94%"}, {"frequency_cm-1": 72, "symmetry": "Au (∥ b)", "relative_intensity": 3, "raman_active": false, "kinetic_energy": "Pb 74%, La 22%"}, {"frequency_cm-1": 75, "symmetry": "Ag", "relative_intensity": null, "raman_active": true, "kinetic_energy": "Pb 96%"}, {"frequency_cm-1": 82, "symmetry": "Bg", "relative_intensity": null, "raman_active": true, "kinetic_energy": "Pb 87%"}, {"frequency_cm-1": 83, "symmetry": "Bu (⊥ b)", "relative_intensity": 0, "raman_active": false, "kinetic_energy": "Pb 67%, Cl 26%"}, {"frequency_cm-1": 83, "symmetry": "Au (∥ b)", "relative_intensity": 0, "raman_active": false, "kinetic_energy": "Pb 80%"}, {"frequency_cm-1": 87, "symmetry": "Bu (⊥ b)", "relative_intensity": 0, "raman_active": false, "kinetic_energy": "Pb 78%, La 15%"}, {"frequency_cm-1": 91, "symmetry": "Ag", "relative_intensity": null, "raman_active": true, "kinetic_energy": "Pb 97%"}, {"frequency_cm-1": 91, "symmetry": "Au (∥ b)", "relative_intensity": 0, "raman_active": false, "kinetic_energy": "Pb 63%, La 32%"}, {"frequency_cm-1": 93, "symmetry": "Bg", "relative_intensity": null, "raman_active": true, "kinetic_energy": "Cl 83%, Pb 16%"}, {"frequency_cm-1": 95, "symmetry": "Bu (⊥ b)", "relative_intensity": 11, "raman_active": false, "kinetic_energy": "Pb 54%, Cl 41%"}, {"frequency_cm-1": 98, "symmetry": "Ag", "relative_intensity": null, "raman_active": true, "kinetic_energy": "Pb 87%"}, {"frequency_cm-1": 99, "symmetry": "Bu (⊥ b)", "relative_intensity": 3, "raman_active": false, "kinetic_energy": "Pb 79%, Cl 16%"}, {"frequency_cm-1": 99, "symmetry": "Au (∥ b)", "relative_intensity": 2, "raman_active": false, "kinetic_energy": "La 63%, Pb 32%"}, {"frequency_cm-1": 103, "symmetry": "Bu (⊥ b)", "relative_intensity": 0, "raman_active": false, "kinetic_energy": "Pb 90%"}, {"frequency_cm-1": 105, "symmetry": "Ag", "relative_intensity": null, "raman_active": true, "kinetic_energy": "Pb 90%"}, {"frequency_cm-1": 107, "symmetry": "Bg", "relative_intensity": null, "raman_active": true, "kinetic_energy": "Pb 78%, Cl 17%"}, {"frequency_cm-1": 107, "symmetry": "Ag", "relative_intensity": null, "raman_active": true, "kinetic_energy": "Pb 93%"}, {"frequency_cm-1": 109, "symmetry": "Bu (⊥ b)", "relative_intensity": 2, "raman_active": false, "kinetic_energy": "Pb 70%"}, {"frequency_cm-1": 109, "symmetry": "Bg", "relative_intensity": null, "raman_active": true, "kinetic_energy": "Cl 79%, Pb 19%"}, {"frequency_cm-1": 110, "symmetry": "Au (∥ b)", "relative_intensity": 15, "raman_active": false, "kinetic_energy": "Cl 83%"}, {"frequency_cm-1": 114, "symmetry": "Ag", "relative_intensity": null, "raman_active": true, "kinetic_energy": "Pb 93%"}, {"frequency_cm-1": 115, "symmetry": "Bg", "relative_intensity": null, "raman_active": true, "kinetic_energy": "Pb 94%"}, {"frequency_cm-1": 118, "symmetry": "Bu (⊥ b)", "relative_intensity": 2, "raman_active": false, "kinetic_energy": "Pb 49%, Cl 45%"}, {"frequency_cm-1": 119, "symmetry": "Ag", "relative_intensity": null, "raman_active": true, "kinetic_energy": "Pb 94%"}, {"frequency_cm-1": 130, "symmetry": "Au (∥ b)", "relative_intensity": 0, "raman_active": false, "kinetic_energy": "O 40%, La 38%, Pb 22%"}, {"frequency_cm-1": 135, "symmetry": "Ag", "relative_intensity": null, "raman_active": true, "kinetic_energy": "Cl 82%, Pb 16%"}, {"frequency_cm-1": 137, "symmetry": "Au (∥ b)", "relative_intensity": 0, "raman_active": false, "kinetic_energy": "O 46%, Pb 30%, La 23%"}, {"frequency_cm-1": 147, "symmetry": "Bu (⊥ b)", "relative_intensity": 8, "raman_active": false, "kinetic_energy": "La 57%, Pb 33%"}, {"frequency_cm-1": 148, "symmetry": "Au (∥ b)", "relative_intensity": 0, "raman_active": false, "kinetic_energy": "La 43%, Pb 35%, O 18%"}, {"frequency_cm-1": 163, "symmetry": "Bu (⊥ b)", "relative_intensity": 0, "raman_active": false, "kinetic_energy": "La 61%, Pb 30%"}, {"frequency_cm-1": 175, "symmetry": "Bu (⊥ b)", "relative_intensity": 0, "raman_active": false, "kinetic_energy": "La 79%, Pb 18%"}, {"frequency_cm-1": 182, "symmetry": "Bg", "relative_intensity": null, "raman_active": true, "kinetic_energy": "O 92%", "motion": "stretches Pb–O"}, {"frequency_cm-1": 208, "symmetry": "Ag", "relative_intensity": null, "raman_active": true, "kinetic_energy": "O 90%", "motion": "stretches Pb–O"}, {"frequency_cm-1": 209, "symmetry": "Bu (⊥ b)", "relative_intensity": 6, "raman_active": false, "kinetic_energy": "O 84%", "motion": "stretches Pb–O"}, {"frequency_cm-1": 211, "symmetry": "Bu (⊥ b)", "relative_intensity": 1, "raman_active": false, "kinetic_energy": "O 91%"}, {"frequency_cm-1": 236, "symmetry": "Au (∥ b)", "relative_intensity": 0, "raman_active": false, "kinetic_energy": "O 91%", "motion": "stretches Pb–O"}, {"frequency_cm-1": 239, "symmetry": "Au (∥ b)", "relative_intensity": 100, "raman_active": false, "kinetic_energy": "O 92%", "motion": "stretches Pb–O"}, {"frequency_cm-1": 244, "symmetry": "Ag", "relative_intensity": null, "raman_active": true, "kinetic_energy": "O 89%"}, {"frequency_cm-1": 244, "symmetry": "Bu (⊥ b)", "relative_intensity": 4, "raman_active": false, "kinetic_energy": "O 95%", "motion": "stretches Pb–O"}, {"frequency_cm-1": 253, "symmetry": "Ag", "relative_intensity": null, "raman_active": true, "kinetic_energy": "O 94%", "motion": "stretches Pb–O"}, {"frequency_cm-1": 258, "symmetry": "Bg", "relative_intensity": null, "raman_active": true, "kinetic_energy": "O 97%"}, {"frequency_cm-1": 271, "symmetry": "Bg", "relative_intensity": null, "raman_active": true, "kinetic_energy": "O 94%"}, {"frequency_cm-1": 282, "symmetry": "Bg", "relative_intensity": null, "raman_active": true, "kinetic_energy": "O 93%", "motion": "stretches Pb–O"}, {"frequency_cm-1": 288, "symmetry": "Au (∥ b)", "relative_intensity": 26, "raman_active": false, "kinetic_energy": "O 93%"}, {"frequency_cm-1": 288, "symmetry": "Bu (⊥ b)", "relative_intensity": 61, "raman_active": false, "kinetic_energy": "O 89%"}, {"frequency_cm-1": 316, "symmetry": "Ag", "relative_intensity": null, "raman_active": true, "kinetic_energy": "O 97%"}, {"frequency_cm-1": 320, "symmetry": "Bu (⊥ b)", "relative_intensity": 28, "raman_active": false, "kinetic_energy": "O 91%"}, {"frequency_cm-1": 324, "symmetry": "Au (∥ b)", "relative_intensity": 10, "raman_active": false, "kinetic_energy": "O 96%"}, {"frequency_cm-1": 327, "symmetry": "Ag", "relative_intensity": null, "raman_active": true, "kinetic_energy": "O 96%", "motion": "stretches Pb–O"}, {"frequency_cm-1": 329, "symmetry": "Au (∥ b)", "relative_intensity": 1, "raman_active": false, "kinetic_energy": "O 97%"}, {"frequency_cm-1": 334, "symmetry": "Bu (⊥ b)", "relative_intensity": 14, "raman_active": false, "kinetic_energy": "O 97%", "motion": "stretches Pb–O"}, {"frequency_cm-1": 337, "symmetry": "Bg", "relative_intensity": null, "raman_active": true, "kinetic_energy": "O 99%"}, {"frequency_cm-1": 341, "symmetry": "Ag", "relative_intensity": null, "raman_active": true, "kinetic_energy": "O 96%", "motion": "stretches Pb–O"}, {"frequency_cm-1": 364, "symmetry": "Ag", "relative_intensity": null, "raman_active": true, "kinetic_energy": "O 96%", "motion": "stretches Pb–O"}, {"frequency_cm-1": 374, "symmetry": "Bu (⊥ b)", "relative_intensity": 3, "raman_active": false, "kinetic_energy": "O 95%", "motion": "stretches Pb–O"}, {"frequency_cm-1": 390, "symmetry": "Bu (⊥ b)", "relative_intensity": 9, "raman_active": false, "kinetic_energy": "O 96%", "motion": "stretches Pb–O"}, {"frequency_cm-1": 408, "symmetry": "Bg", "relative_intensity": null, "raman_active": true, "kinetic_energy": "O 98%", "motion": "stretches Pb–O"}, {"frequency_cm-1": 427, "symmetry": "Au (∥ b)", "relative_intensity": 58, "raman_active": false, "kinetic_energy": "O 97%", "motion": "stretches Pb–O"}, {"frequency_cm-1": 432, "symmetry": "Bg", "relative_intensity": null, "raman_active": true, "kinetic_energy": "O 97%", "motion": "stretches Pb–O"}, {"frequency_cm-1": 440, "symmetry": "Au (∥ b)", "relative_intensity": 1, "raman_active": false, "kinetic_energy": "O 97%", "motion": "stretches Pb–O"}, {"frequency_cm-1": 445, "symmetry": "Bu (⊥ b)", "relative_intensity": 73, "raman_active": false, "kinetic_energy": "O 95%", "motion": "stretches Pb–O"}, {"frequency_cm-1": 451, "symmetry": "Ag", "relative_intensity": null, "raman_active": true, "kinetic_energy": "O 97%", "motion": "stretches Pb–O"}, {"frequency_cm-1": 460, "symmetry": "Ag", "relative_intensity": null, "raman_active": true, "kinetic_energy": "O 96%", "motion": "stretches Pb–O"}, {"frequency_cm-1": 463, "symmetry": "Bg", "relative_intensity": null, "raman_active": true, "kinetic_energy": "O 98%", "motion": "stretches Pb–O"}, {"frequency_cm-1": 485, "symmetry": "Bu (⊥ b)", "relative_intensity": 92, "raman_active": false, "kinetic_energy": "O 97%", "motion": "stretches Pb–O"}, {"frequency_cm-1": 488, "symmetry": "Ag", "relative_intensity": null, "raman_active": true, "kinetic_energy": "O 97%", "motion": "stretches Pb–O"}, {"frequency_cm-1": 522, "symmetry": "Bu (⊥ b)", "relative_intensity": 14, "raman_active": false, "kinetic_energy": "O 97%", "motion": "stretches Pb–O"}, {"frequency_cm-1": 527, "symmetry": "Ag", "relative_intensity": null, "raman_active": true, "kinetic_energy": "O 97%", "motion": "stretches Pb–O"}, {"frequency_cm-1": 542, "symmetry": "Bg", "relative_intensity": null, "raman_active": true, "kinetic_energy": "O 98%", "motion": "stretches Pb–O"}, {"frequency_cm-1": 544, "symmetry": "Au (∥ b)", "relative_intensity": 1, "raman_active": false, "kinetic_energy": "O 98%", "motion": "stretches Pb–O"}, {"frequency_cm-1": 545, "symmetry": "Ag", "relative_intensity": null, "raman_active": true, "kinetic_energy": "O 97%", "motion": "stretches Pb–O"}, {"frequency_cm-1": 555, "symmetry": "Bu (⊥ b)", "relative_intensity": 0, "raman_active": false, "kinetic_energy": "O 96%", "motion": "stretches Pb–O"}]}, "structure": {"cell": {"a": 18.389, "b": 8.098, "c": 9.378, "beta": 118.43}, "sites": [["Pb", "4i", 0.0487, 0, 0.8219], ["Pb", "4i", 0.2013, 0, 0.2811], ["Pb", "4i", 0.3443, 0, 0.78], ["Pb", "4i", 0.4426, 0, 0.2402], ["Pb", "8j", 0.1275, 0.236, 0.5466], ["La", "4e", 0.25, 0.25, 0], ["O", "4i", 0.1774, 0, 0.0314], ["O", "4i", 0.3326, 0, 0.0062], ["O", "4i", 0.3479, 0, 0.3746], ["O", "8j", 0.1048, 0.2206, 0.7538], ["O", "8j", 0.2427, 0.2821, 0.27], ["Cl", "4g", 0, 0.274, 0]], "relaxed_in": "r²SCAN+rVV10", "starting_structure": "a measured one from the Crystallography Open Database"}, "ground_state": {"method": "r²SCAN+rVV10", "program": "dft", "energy_above_hull_meV_per_atom": 3, "magnetic_order": "none"}, "notes_on_the_results": {"notes": ["The second strongest line, at 485 cm⁻¹, is 92% as strong as the strongest, so a small error could make them change places.", "The Born charges, as means over directions and each element's atoms, are 2.82 for Pb, 4.10 for La, −2.72 for O and −1.99 for Cl. A line's dipole needn't follow from the mean Born charges, since their principal values run from 2.17 to 3.97 for Pb and from −4.25 to −1.66 for O.", "The lowest vibration at Γ, at 18 cm⁻¹, is too near zero to tell whether the crystal would distort."]}, "run_times": {"this_property": ["r²SCAN+rVV10 finite-difference Γ-point phonons with their ground state (30 atoms, 30 k-points): 15 min on 16 vCPUs (Intel Xeon).", "r²SCAN DFPT permittivity and Born charges with their ground state (30 atoms, 30 k-points, further k-points of its own for the field's response): 69 s on 16 vCPUs (Intel Xeon).", "Together these used 4.3 vCPU-hours."]}}